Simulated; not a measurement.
{"molecule": "Rh(MeCp)(CO)2", "what": "The cross section and rate for the ionisation of dicarbonyl(methylcyclopentadienyl)rhodium by electrons, with its polarisability, in the gas", "formula": "C8H7O2Rh", "ligands": {"MeCp": "methylcyclopentadienyl", "CO": "carbonyl"}, "about": "Each species is calculated as one molecule in vacuum, in its lowest form found. Molecules are chosen to fill series, and some have never been made.", "series": ["The ions of M(MeCp)(CO)2, in the gas", "The ions of Rh(CO)2X, in the gas", "The ions of Rh(MeCp)(CO)ₙ, in the gas"], "method": {"structure": "The lowest form found of the neutral, a singlet, from starts that the learned potential OrbMol-v2 proposed. It was relaxed in ωB97X-D3(BJ), in PySCF.", "cross_section": "The binary-encounter-Bethe (BEB) model of Kim and Rudd (Phys. Rev. A 50, 3954), a formula with no fitted constant, on the binding and kinetic energies of Hartree–Fock orbitals from PySCF 2.15.1. Those are in def2-TZVP. The level with the largest share (96%) of the orbital that ωB97X-D3(BJ)'s ion lacks is moved to ωB97M-V's vertical ionisation energy, as is any that lies above that, and the others keep Hartree–Fock's energies, which are often too deep. The rates depend strongly on those levels, so they're rougher than the peak. It's the total over all the ions that a collision gives, but leaves out excitation followed by autoionisation. Orbitals of like energies are listed together. Atoms beyond Ne have that basis uncontracted, and SBKJC core potentials, after Huo and Kim (Chem. Phys. Lett. 319, 576). Ionisation from those cores is left out.", "on_G₀W₀'s_levels": "The same sum, on ωB97X-D3(BJ)'s orbitals in that basis, with their binding energies from PySCF's G₀W₀ (density-fitted, by analytic continuation), and with no level moved. Each estimates a band of the photoelectron spectrum, without spin–orbit coupling, though beyond about 20 eV a real band often breaks up into satellites. Levels that DFT puts deeper than 40 eV only keep DFT's energies, and are marked so. A level's make-up is Löwdin's, in the free atoms' orbitals.", "dipole_and_polarisability": "ωB97M-V without its VV10 term, in PySCF, with all electrons in x2c-TZVPPall and diffuse functions. The polarisability is the electronic part alone, from the dipole in small static fields."}, "checks_against_measurements": ["On 1 measured peak cross section of a transition metal's compound, BEB on Hartree–Fock's levels is off by 0.30 Å² (2.0%), but that is too few to judge. BEB on G₀W₀'s levels is off by 9.7%.", "The rates, and the cross sections away from the peak, aren't checked.", "On 23 measured first photoelectron bands of transition metals' compounds (mostly closed shells), G₀W₀ is off by a mean of 0.25 eV (2.6%) and at most 0.7 eV, which passes the limit of 5% that was set beforehand. Their deeper levels aren't checked.", "On 16 measured polarisabilities (of hydrides, halides, three metallocenes and OsO4), ωB97M-V is off by a mean of 0.31 Å³ (3.6%), which passes the limit of 6% that was set beforehand, as do its trends. It had no case like this one, so this counts as unchecked."], "vertical_ionisation_energy_eV": {"ωB97M-V": 7.49, "PBE0-D3(BJ)": 7.47, "r²SCAN-D4": 7.47, "B2GP-PLYP-D3(BJ)": 7.54}, "Hartree–Fock_orbitals_[binding_eV,kinetic_eV,electrons]": [[7.6, 40.0, 2, "moved to the ionisation energy"], [9.6, 34.8, 2], [10.4, 67.0, 2], [11.4, 70.0, 2], [11.9, 55.7, 2], [12.1, 65.4, 2], [13.9, 35.5, 2], [14.2, 33.5, 2], [14.4, 39.1, 2], [14.9, 36.0, 2], [15.7, 34.7, 2], [16.0, 28.4, 4], [16.9, 53.8, 2], [17.4, 51.7, 6], [17.7, 53.3, 2], [18.4, 49.2, 2], [19.0, 32.7, 2], [20.1, 34.2, 2], [20.6, 35.3, 2], [21.8, 67.3, 4], [24.8, 38.9, 2], [26.7, 41.6, 2], [28.0, 37.9, 2], [32.4, 38.1, 2], [40.8, 77.4, 4], [64.8, 64.8, 6], [102.2, 43.2, 2], [307.0, 436.0, 16], [561.8, 794.4, 4]], "BEB_cross_section_Å²": {"8 eV": 0.112, "10 eV": 0.633, "12 eV": 1.5, "15 eV": 3.26, "20 eV": 7.32, "30 eV": 14.4, "50 eV": 20.9, "70 eV": 22.6, "100 eV": 22.6, "200 eV": 18.6, "500 eV": 11.3, "1000 eV": 6.93}, "its_peak": {"eV": 82, "Å²": 22.8}, "BEB_rate_coefficient_for_Maxwellian_electrons_m³_per_s": {"kT = 2 eV": {"value": 8.6e-16, "with_the_methods'_highest_and_lowest_ionisation_energies": [8.4e-16, 8.7e-16]}, "kT = 3 eV": {"value": 5.3e-15, "with_the_methods'_highest_and_lowest_ionisation_energies": [5.2e-15, 5.3e-15]}, "kT = 5 eV": {"value": 3e-14, "with_the_methods'_highest_and_lowest_ionisation_energies": [2.9e-14, 3e-14]}, "kT = 10 eV": {"value": 1.5e-13, "with_the_methods'_highest_and_lowest_ionisation_energies": [1.5e-13, 1.5e-13]}}, "on_G₀W₀'s_levels": {"G₀W₀_levels_[binding_eV,kinetic_eV,electrons,make-up]": [[7.4, 46.7, 2, "64% C 2p, 24% Rh 4d"], [8.4, 65.7, 2, "80% Rh 4d"], [9.3, 69.4, 2, "84% Rh 4d"], [9.5, 38.1, 2, "73% C 2p"], [10.1, 67.5, 2, "71% Rh 4d"], [10.5, 51.9, 2, "47% Rh 4d, 45% C 2p"], [13.0, 34.5, 4, "72% C 2p"], [13.2, 39.9, 2, "87% C 2p"], [13.7, 37.0, 2, "72% C 2p, 21% H 1s"], [14.3, 35.7, 2, "66% C 2p, 26% H 1s"], [14.8, 31.7, 4, "61% C 2p, 25% H 1s"], [15.4, 54.2, 8, "55% O 2p, 28% C 2p"], [15.7, 48.7, 2, "50% O 2p, 37% C 2p"], [15.9, 50.4, 2, "35% C 2p, 34% O 2p"], [17.1, 34.2, 2, "58% C 2p, 20% H 1s"], [18.0, 34.6, 2, "49% C 2p, 23% H 1s"], [18.4, 36.2, 2, "51% C 2p, 24% C 2s"], [18.5, 68.5, 2, "45% O 2p, 23% C 2s"], [18.7, 60.8, 2, "34% O 2p, 28% C 2s"], [21.7, 39.9, 2, "45% C 2s, 29% C 2p"], [22.9, 42.4, 2, "55% C 2s, 30% C 2p"], [24.2, 38.9, 2, "57% C 2s, 24% C 2p"], [27.3, 38.8, 2, "63% C 2s, 24% C 2p"], [34.3, 78.5, 4, "57% O 2s"], [56.9, 65.3, 4, "98% Rh 4p", "DFT's"], [57.6, 64.8, 2, "97% Rh 4p", "DFT's"], [90.5, 43.9, 2, "95% Rh 4s", "DFT's"], [280.9, 435.4, 16, "99% C 1s", "DFT's"], [524.9, 793.7, 4, "100% O 1s", "DFT's"]], "BEB_cross_section_Å²": {"8 eV": 0.113, "10 eV": 0.865, "12 eV": 2.23, "15 eV": 4.64, "20 eV": 10.1, "30 eV": 18.3, "50 eV": 25.3, "70 eV": 27.0, "100 eV": 26.6, "200 eV": 21.6, "500 eV": 13.0, "1000 eV": 7.93}, "its_peak": {"eV": 78, "Å²": 27.1}, "BEB_rate_coefficient_for_Maxwellian_electrons_m³_per_s": {"kT = 2 eV": 1.2e-15, "kT = 3 eV": 7.3e-15, "kT = 5 eV": 4e-14, "kT = 10 eV": 1.9e-13}, "agreement": "Its first level, at 7.44 eV, is 1% below ωB97M-V's vertical ionisation energy. Its peak is 19% above that on Hartree–Fock's levels, and its rate at kT = 3 eV is 39% above theirs."}, "in_ωB97M-V": {"dipole_moment_D": 2.65, "mean_polarisability_Å³": 19.2}, "atoms_in_ωB97X-D3(BJ)_Å": "Rh 0.000 0.000 0.000; C 0.825 -1.922 0.928; C 1.692 -0.798 1.200; C 3.146 -0.709 0.828; C 0.986 0.111 2.058; C -0.339 -0.371 2.185; C -0.431 -1.646 1.502; H 1.093 -2.801 0.342; H 3.766 -1.207 1.591; H 3.339 -1.200 -0.137; H 3.472 0.338 0.755; H 1.388 1.030 2.481; H -1.142 0.101 2.750; H -1.317 -2.277 1.454; C 0.889 0.593 -1.526; O 1.464 0.946 -2.451; C -1.629 0.653 -0.642; O -2.633 1.050 -1.022", "run_times": ["ωB97X-D3(BJ) relaxations of a neutral species, with its vibrations, and its single points in four functionals and with spin–orbit coupling, and its ions at that structure, its Hartree–Fock orbitals and its dipole in small fields, in PySCF (18 atoms): 966 s on 16 vCPUs (AMD EPYC).", "ωB97X-D3(BJ) single points of a neutral and its cation, with the neutral's Hartree–Fock orbitals and G0W0 levels, in PySCF (18 atoms): 206 s on 16 vCPUs (AMD EPYC)."]}